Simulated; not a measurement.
{"material": "amorphous Ti₀.₈Zr₀.₂O₂ on Si₃Ge", "family": "amorphous insulators on silicon, germanium and other cubic channels", "design": {"channel": "Si3Ge", "host": "Ti", "guest": "Zr", "share": 0.2, "nitrogen": 0}, "what": "one cell of amorphous Ti₀.₈Zr₀.₂O₂", "formula": "Ti28Zr7O70", "method": "Quenched from the melt with the learned potential PET-MAD, which also gave the vibrations, and relaxed with its cell in r²SCAN (our DFT code). The gap with vibrations is from one snapshot, so its difference from the gap at rest is noisy. A gap is at Γ. It passes over one filled level for every 20 anions, and up to as many empty ones that are spread over fewer than ten atoms. Our DFT code is version 0.2.0, and VASP is version 6.6.1, in our patched build r10. PET-MAD gives forces in two ways, as the gradient of its energy and by a quicker direct prediction, which needn't agree with it. This cell was quenched with the gradient, and the glasses in the method's own check against measurements with the direct forces. The optical permittivity is from r²SCAN in VASP.", "check_against_measurements": {"summary": "This method failed its check, against internal photoemission from one group on 12 channels and photoemission from seven groups on silicon. Between channels, a change in the insulator's conduction edge over the channel's valence edge was 0.68 eV off (root mean square), where 0.5 was allowed and predicting no change gives 0.70. A change of insulator was 0.69 eV off for electrons, against 0.64, and 0.87 for holes, against 0.92. Without silica, both were about twice as far off as predicting no change. Against internal photoemission, the conduction edges of insulators other than silica lay 0.5 eV too low on silicon, on average, and 0.5 eV too high on germanium. Barriers for holes were 0.7 eV too high on average, and Al₂O₃'s and HfO₂'s on silicon 0.9 to 2.3 eV too high. Nine of the alloy channels weren't compared, SiGe among them. The channel's gap, which the barrier for electrons subtracts, is unchecked, as are the density, the permittivity and the bonds.", "properties": {}}, "caveats": ["By our own rule, a cell is partly crystallised if its cations' strongest Bragg peak is over half a perfect crystal's. Glassy ones have 0.15 to 0.4 of it, and some lie between.", "The hybrid's gaps of these glasses can miss those of real films by about 2 eV either way. Silica's is 9.9 eV against a measured 8.9 (Afanas'ev and Stesmans, 2000)."], "quench_ps": 14.7, "partly_crystallised": false, "density_g_cm3": 3.552, "optical_permittivity_zz": 4.396, "gap_ev": {"r2scan": 3.466, "hse06": 4.676, "dielectric_dependent_pbe0": 5.226, "dielectric_dependent_pbe0_with_vibrations": 4.909}, "cations": {"Ti": {"anions_around": 5.143, "median_bond_angstrom": 1.903}, "Zr": {"anions_around": 6.143, "median_bond_angstrom": 2.099}}, "largest_force_left_ev_angstrom": 0.026, "structure_from_learned_potential": {"lattice_angstrom": [[11.379, 0.0, 0.0], [0.0, 11.379, 0.0], [0.0, 0.0, 11.379]], "sites_fractional": [["O", 0.6071, 0.0332, 0.9131], ["O", 0.5768, 0.1021, 0.5383], ["O", 0.8159, 0.2847, 0.1559], ["O", 0.0085, 0.8802, 0.8866], ["O", 0.8407, 0.004, 0.8533], ["O", 0.6833, 0.7069, 0.0559], ["Ti", 0.7371, 0.3307, 0.7408], ["Ti", 0.941, 0.9937, 0.4772], ["Ti", 0.4451, 0.1948, 0.0572], ["Ti", 0.9511, 0.0232, 0.9842], ["Ti", 0.1713, 0.8488, 0.8794], ["Ti", 0.9549, 0.5122, 0.7402], ["Ti", 0.7354, 0.1154, 0.9083], ["O", 0.7072, 0.7892, 0.818], ["O", 0.918, 0.1256, 0.2822], ["O", 0.5892, 0.3758, 0.7356], ["Ti", 0.0665, 0.0446, 0.2588], ["O", 0.6876, 0.2481, 0.3479], ["O", 0.3469, 0.2904, 0.1438], ["Ti", 0.7134, 0.3794, 0.4279], ["O", 0.3254, 0.4978, 0.8716], ["O", 0.9052, 0.1307, 0.5756], ["Zr", 0.7388, 0.1153, 0.2403], ["Ti", 0.9543, 0.2909, 0.2419], ["O", 0.3867, 0.0545, 0.0925], ["O", 0.476, 0.6736, 0.4494], ["O", 0.9815, 0.1692, 0.9348], ["O", 0.6813, 0.6407, 0.6208], ["O", 0.1315, 0.7507, 0.2219], ["O", 0.225, 0.9852, 0.8161], ["Zr", 0.3092, 0.1205, 0.7496], ["Ti", 0.1865, 0.5753, 0.8541], ["O", 0.6833, 0.4823, 0.1312], ["Ti", 0.9261, 0.5586, 0.4247], ["O", 0.1363, 0.3121, 0.5315], ["O", 0.5069, 0.3752, 0.0129], ["O", 0.9875, 0.9081, 0.334], ["O", 0.7298, 0.1678, 0.7415], ["Ti", 0.5501, 0.6908, 0.9747], ["O", 0.2261, 0.9882, 0.2745], ["O", 0.49, 0.8269, 0.9086], ["O", 0.2397, 0.4883, 0.14], ["O", 0.5828, 0.5876, 0.8538], ["Ti", 0.7181, 0.6295, 0.7724], ["O", 0.3499, 0.31, 0.695], ["O", 0.7782, 0.5163, 0.3589], ["O", 0.8109, 0.0655, 0.0604], ["Ti", 0.6824, 0.3382, 0.0713], ["O", 0.032, 0.4101, 0.1603], ["O", 0.5705, 0.4324, 0.4746], ["Ti", 0.4768, 0.982, 0.5639], ["O", 0.9245, 0.3481, 0.388], ["O", 0.6318, 0.9822, 0.2406], ["Zr", 0.0751, 0.5984, 0.1497], ["O", 0.7135, 0.9502, 0.6739], ["O", 0.7684, 0.3276, 0.574], ["O", 0.1779, 0.8289, 0.4642], ["O", 0.7296, 0.2893, 0.9233], ["O", 0.7852, 0.0197, 0.4383], ["O", 0.1262, 0.6426, 0.9874], ["Ti", 0.4493, 0.5163, 0.4227], ["O", 0.1698, 0.3004, 0.9806], ["O", 0.3204, 0.4784, 0.5043], ["O", 0.9464, 0.8996, 0.6044], ["O", 0.4438, 0.6118, 0.0619], ["O", 0.2075, 0.7217, 0.7896], ["Ti", 0.3095, 0.921, 0.1443], ["Ti", 0.4018, 0.4718, 0.1205], ["Ti", 0.5682, 0.9127, 0.8044], ["Zr", 0.8716, 0.8565, 0.7557], ["O", 0.1084, 0.2121, 0.2235], ["O", 0.065, 0.5799, 0.3449], ["Ti", 0.5709, 0.7405, 0.5584], ["Zr", 0.5516, 0.8493, 0.3077], ["O", 0.4495, 0.4826, 0.268], ["Ti", 0.2359, 0.3993, 0.6134], ["O", 0.4916, 0.8279, 0.6635], ["Ti", 0.1827, 0.329, 0.1294], ["O", 0.6622, 0.7168, 0.2879], ["O", 0.1512, 0.2202, 0.757], ["O", 0.4701, 0.0289, 0.7338], ["Ti", 0.0664, 0.7603, 0.3667], ["O", 0.9252, 0.7106, 0.4483], ["O", 0.2447, 0.856, 0.0183], ["Ti", 0.0574, 0.2882, 0.8583], ["O", 0.4055, 0.9376, 0.4185], ["O", 0.6051, 0.8719, 0.481], ["O", 0.1468, 0.5061, 0.6961], ["O", 0.7966, 0.4837, 0.7911], ["O", 0.313, 0.0495, 0.5795], ["O", 0.4041, 0.2068, 0.8947], ["Zr", 0.4466, 0.3764, 0.8356], ["O", 0.0404, 0.467, 0.8732], ["O", 0.8992, 0.6713, 0.757], ["O", 0.098, 0.0626, 0.4422], ["Ti", 0.2405, 0.9721, 0.4456], ["Ti", 0.7291, 0.0804, 0.5876], ["Ti", 0.7431, 0.6253, 0.1853], ["O", 0.0504, 0.9964, 0.1087], ["O", 0.4185, 0.8245, 0.1943], ["O", 0.9463, 0.4905, 0.5745], ["O", 0.6026, 0.1985, 0.1194], ["O", 0.9012, 0.634, 0.1666], ["O", 0.9373, 0.3287, 0.7362], ["Zr", 0.9653, 0.2937, 0.559]]}, "structure_after_r2scan": {"lattice_angstrom": [[11.517, 0.326, 0.217], [0.326, 11.392, -0.118], [0.217, -0.118, 11.056]], "sites_fractional": [["O", 0.6152, 0.0397, 0.9046], ["O", 0.5656, 0.0967, 0.5372], ["O", 0.8063, 0.2886, 0.1621], ["O", 0.0045, 0.8785, 0.8823], ["O", 0.8617, 0.0299, 0.8291], ["O", 0.6457, 0.732, 0.1339], ["Ti", 0.7322, 0.3462, 0.7484], ["Ti", 0.9467, 0.9986, 0.4706], ["Ti", 0.4503, 0.1949, 0.0623], ["Ti", 0.955, 0.0315, 0.9749], ["Ti", 0.1673, 0.8441, 0.8811], ["Ti", 0.9524, 0.5128, 0.7478], ["Ti", 0.7368, 0.1214, 0.893], ["O", 0.72, 0.8117, 0.8219], ["O", 0.9222, 0.1215, 0.2695], ["O", 0.5854, 0.4004, 0.7493], ["Ti", 0.0727, 0.0387, 0.2459], ["O", 0.6945, 0.2381, 0.3697], ["O", 0.3442, 0.2913, 0.1522], ["Ti", 0.719, 0.3797, 0.4312], ["O", 0.3201, 0.4945, 0.8644], ["O", 0.8975, 0.1376, 0.5645], ["Zr", 0.7435, 0.111, 0.2438], ["Ti", 0.9511, 0.2847, 0.2334], ["O", 0.3979, 0.0537, 0.0904], ["O", 0.4568, 0.6661, 0.4907], ["O", 0.9881, 0.1825, 0.9454], ["O", 0.6857, 0.641, 0.6308], ["O", 0.1142, 0.7379, 0.208], ["O", 0.213, 0.9864, 0.8262], ["Zr", 0.3051, 0.1102, 0.7531], ["Ti", 0.1846, 0.5793, 0.8418], ["O", 0.6689, 0.4887, 0.1456], ["Ti", 0.9312, 0.5575, 0.4249], ["O", 0.1378, 0.308, 0.5164], ["O", 0.5022, 0.3745, 0.0152], ["O", 0.9924, 0.9063, 0.3248], ["O", 0.7169, 0.1832, 0.7303], ["Ti", 0.5318, 0.7121, 0.0205], ["O", 0.2302, 0.9741, 0.2598], ["O", 0.4927, 0.8396, 0.9238], ["O", 0.2261, 0.4859, 0.1314], ["O", 0.6105, 0.6246, 0.9006], ["Ti", 0.7244, 0.6474, 0.7867], ["O", 0.3542, 0.2883, 0.6926], ["O", 0.7864, 0.5133, 0.3593], ["O", 0.8131, 0.0674, 0.0511], ["Ti", 0.6733, 0.3415, 0.0785], ["O", 0.0263, 0.4025, 0.1507], ["O", 0.5748, 0.4391, 0.471], ["Ti", 0.4791, 0.971, 0.5586], ["O", 0.9255, 0.34, 0.3863], ["O", 0.6436, 0.9788, 0.2285], ["Zr", 0.0605, 0.5903, 0.1351], ["O", 0.731, 0.9582, 0.6592], ["O", 0.7742, 0.3502, 0.5809], ["O", 0.1844, 0.8179, 0.4486], ["O", 0.7296, 0.2932, 0.9258], ["O", 0.7885, 0.0192, 0.4227], ["O", 0.1162, 0.6559, 0.9749], ["Ti", 0.4404, 0.5166, 0.438], ["O", 0.1835, 0.2945, 0.9706], ["O", 0.3213, 0.4589, 0.5197], ["O", 0.9636, 0.8997, 0.5929], ["O", 0.4224, 0.609, 0.056], ["O", 0.2107, 0.7229, 0.7762], ["Ti", 0.3249, 0.9199, 0.1272], ["Ti", 0.3891, 0.4738, 0.1241], ["Ti", 0.5694, 0.9093, 0.8056], ["Zr", 0.8786, 0.8648, 0.7465], ["O", 0.1093, 0.2039, 0.2133], ["O", 0.0649, 0.5698, 0.3368], ["Ti", 0.593, 0.7264, 0.5293], ["Zr", 0.5651, 0.8471, 0.2877], ["O", 0.4304, 0.4988, 0.2749], ["Ti", 0.2298, 0.3753, 0.6179], ["O", 0.5237, 0.8288, 0.6592], ["Ti", 0.1821, 0.3234, 0.1255], ["O", 0.6525, 0.6968, 0.3562], ["O", 0.1497, 0.2302, 0.7408], ["O", 0.4635, 0.0229, 0.7354], ["Ti", 0.0649, 0.756, 0.362], ["O", 0.9228, 0.7109, 0.4463], ["O", 0.2545, 0.8435, 0.0132], ["Ti", 0.0583, 0.2953, 0.8616], ["O", 0.4079, 0.9301, 0.4007], ["O", 0.6017, 0.8775, 0.4669], ["O", 0.1387, 0.4962, 0.6973], ["O", 0.796, 0.4943, 0.8021], ["O", 0.3064, 0.0319, 0.5803], ["O", 0.4057, 0.2009, 0.9008], ["Zr", 0.4373, 0.364, 0.8325], ["O", 0.0346, 0.4698, 0.8864], ["O", 0.9017, 0.6746, 0.7592], ["O", 0.1003, 0.0576, 0.433], ["Ti", 0.2461, 0.959, 0.438], ["Ti", 0.721, 0.085, 0.5725], ["Ti", 0.7347, 0.6127, 0.221], ["O", 0.0595, 0.9909, 0.0913], ["O", 0.4351, 0.8153, 0.1709], ["O", 0.9513, 0.4896, 0.5753], ["O", 0.6023, 0.2048, 0.1308], ["O", 0.8831, 0.627, 0.1685], ["O", 0.9362, 0.3316, 0.7422], ["Zr", 0.9698, 0.2918, 0.5603]]}, "run_times": ["r²SCAN and HSE06 on the channel's crystal in our DFT code (8 atoms): 120 s on 16 vCPUs (Intel Xeon).", "melt and quench of the insulator on the channel with PET-MAD, 10 runs (224 atoms): 690 to 1,051 s each on 16 vCPUs (AMD EPYC, Intel Xeon).", "r²SCAN relaxation of the stack in our DFT code, 10 runs (224 atoms): 220 to 467 s each on 16 vCPUs (AMD EPYC, Intel Xeon).", "melt, quench and vibrations of the glass with PET-MAD, on its energy's gradient, 6 runs (105 atoms): 2,030 to 4,147 s each on 4 vCPUs (AMD EPYC, Intel Xeon).", "r²SCAN relaxation of the glass in our DFT code, 6 runs (105 atoms): 152 to 513 s each on 16 vCPUs (AMD EPYC, Intel Xeon).", "levels of the glass in our DFT code, once with HSE06 and twice with dielectric-dependent PBE0, 6 runs (105 atoms): 256 to 334 s each on 16 vCPUs (AMD EPYC)."]}